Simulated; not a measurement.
{"formula": "TlLaSnBr6", "space_group": "P-31c", "property": "orbital make-up of the electronic states", "method": {"name": "r²SCAN+rVV10, with Löwdin's projections of the states", "program": "our DFT code", "known_error": "In our tests on 61 crystals, our DFT code and VASP agreed within 0.05 eV on a centre and 1 point on a share nine times in ten, but another choice of orbitals often changes a share by 10 to 60% of itself, and typically moves a centre by 0.1 eV, or by 0.3 for an early metal's d and 0.7 for a metal's p."}, "notes": ["Our DFT code projects the states on free atoms' orbitals, made orthogonal by Löwdin's method, and our own script averages over energy, so counts and shares are approximate.", "A shell's centre is the mean energy of the middle 80% of its filled states, over all its element's atoms, and its marks are the means around their 10% and 90% points. Its count includes its share of the bonds, so a formally empty shell has one too.", "Energies are from the valence-band top, and states are counted down to −12 eV, or −17 for Tl 6s, Tl 6p, La 5d, Sn 5s, Sn 5p and Br 4p. A shell may have gaps between its marks, so its centre is a mean and needn't be a level. Weight in a distant band can pull a mark far out, and the centre too.", "The shares of the highest filled and the lowest empty state are means over any states that are degenerate with them. Those within 0.3 eV can differ, since a flatter band nearby can outweigh that state.", "The rest of the states lies in shells that aren't named, such as most elements' outer s, or in no orbital, as between the atoms. Most metals' empty p shells aren't projected on, so their neighbours' counts and shares take in part of that weight.", "The d shell of La is wide enough to take in part of the neighbours' states, so its weight in the filled states can be too high.", "The f shell of La is empty in the free atom, so its count is mixed in from other states, and its weight in the filled states depends much on the projection.", "r²SCAN puts the empty f levels of La too low, so their share of the lowest empty states can be too high.", "These states are calculated without spin–orbit coupling, which would split Br 4p, Sn 5p and Tl 6p.", "The remaining notes are on the crystal's structure and ground state.", "Without spin–orbit coupling, the gap in r²SCAN+rVV10 of a halide of Tl or Pb is typically about 10% too narrow.", "With spin–orbit coupling a gap in r²SCAN+rVV10 is usually too narrow, so it needn't be nearer the real one than the gap without."], "structure": {"cell": {"a": 7.663, "c": 13.475}, "sites": [["Tl", "2b", 0, 0, 0], ["La", "2c", "1/3", "2/3", 0.25], ["Sn", "2d", "2/3", "1/3", 0.25], ["Br", "12i", 0.0019, 0.3656, 0.1267]], "relaxed_in": "r²SCAN+rVV10", "starting_structure": "a calculated one from the Alexandria database"}, "values": {"filled_shells": {"Tl 6s": {"electrons_per_atom": 2.0, "centre_eV": -3.9, "lower_mark_eV": -5.0, "upper_mark_eV": -1.1}, "Tl 6p": {"electrons_per_atom": 0.8, "centre_eV": null, "lower_mark_eV": null, "upper_mark_eV": -1.9}, "La 5d": {"electrons_per_atom": 1.6, "centre_eV": null, "lower_mark_eV": null, "upper_mark_eV": -1.4}, "La 4f": {"electrons_per_atom": 0.2, "centre_eV": -1.82, "lower_mark_eV": -2.7, "upper_mark_eV": -0.7}, "Sn 5s": {"electrons_per_atom": 2.0, "centre_eV": -4.92, "lower_mark_eV": -7.0, "upper_mark_eV": -0.4}, "Sn 5p": {"electrons_per_atom": 1.4, "centre_eV": null, "lower_mark_eV": null, "upper_mark_eV": -2.6}, "Br 4p": {"electrons_per_atom": 5.4, "centre_eV": -2.31, "lower_mark_eV": -3.6, "upper_mark_eV": -1.3}}, "shares_within_0.3_eV_of_the_valence_band_top_percent": {"Br 4p": 60, "Sn 5s": 24, "Tl 6s": 7, "La 5d": 5, "La 4f": 1, "Tl 6p": 1, "the rest": 1}, "shares_within_0.3_eV_of_the_conduction_band_bottom_percent": {"La 4f": 94, "Sn 5p": 2, "Br 4p": 2, "Tl 6p": 1, "La 5d": 1, "the rest": 1}, "shares_of_the_highest_filled_state_percent": {"Br 4p": 60, "Sn 5s": 22, "Tl 6s": 11, "La 5d": 4, "La 4f": 2, "the rest": 1}, "shares_of_the_lowest_empty_state_percent": {"La 4f": 82, "Tl 6p": 7, "Sn 5p": 6, "Br 4p": 2, "the rest": 3}}, "ground_state": {"method": "r²SCAN+rVV10", "program": "our DFT code", "energy_above_hull_meV_per_atom": 81, "magnetic_order": "none"}, "notes_on_the_results": {"notes": ["Part of Tl 6p lies far down, among the s bands, which pull its lower mark down to −14.5 eV, and can pull its centre too, which comes out at −4.78 eV, so neither is given as a value.", "Part of La 5d lies far down, among the s bands, which pull its lower mark down to −13.8 eV, and can pull its centre too, which comes out at −3.77 eV, so neither is given as a value.", "Part of Sn 5p lies far down, among the s bands, which pull its lower mark down to −14.2 eV, and can pull its centre too, which comes out at −4.32 eV, so neither is given as a value."]}, "run_times": {"this_property": ["Our DFT code, r²SCAN+rVV10 single point with density of states (18 atoms, 48 k-points, 405-point k-mesh for the density of states): 48 s on 16 vCPUs (Intel Xeon)."]}}